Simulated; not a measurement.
{"formula": "Tl", "space_group": "P6_3/mmc", "property": "the elastic constants, and the bulk, shear and Young's moduli", "method": {"name": "small strains, starting from the crystal as relaxed in vdW-DF2", "program": "VASP 6.6.1", "run_in": "vdW-DF2", "as_run": ["VASP strained the relaxed crystal, in vdW-DF2."], "in_general": "The cell is strained slightly along each independent direction, its atoms are relaxed, and the elastic constants are read from the stresses, in the ground state's own method and magnetic order. The moduli are Hill's means for a dense polycrystal at 0 K. They say how a perfect crystal gives at first, and nothing of when it yields or breaks. Our DFT code, VASP or ABINIT gives the forces and stresses, and our own scripts fit the constants to them. Outside our DFT code they also relax the atoms, and they correct VASP's stress for its cutoff."}, "notes": ["VASP strained the relaxed crystal, in vdW-DF2."], "structure": {"cell": {"a": 3.765, "c": 5.926}, "sites": [["Tl", "2c", "1/3", "2/3", 0.25]], "relaxed_in": "vdW-DF2", "starting_structure": "a measured one from the Crystallography Open Database"}, "values": {"bulk_modulus_in_GPa": 20, "shear_modulus_in_GPa": 4, "Young's_modulus_in_GPa": 11}, "notes_on_the_results": {"notes": ["Elastic constants in GPa (atoms relaxed under strains of about 2%, x along a and y in the plane of a and b): C₁₁ = 23.5, C₁₂ = 18.5, C₁₃ = 15.7, C₃₃ = 32.2, C₄₄ = 4.7.", "A polycrystal, by Hill's mean: bulk modulus 19.8 GPa, shear modulus 4.0 GPa, Young's modulus 11.2 GPa, Poisson's ratio 0.41."]}, "run_times": {"this_calculation": ["The learned potential PET-OMat, finite-difference Hessian to precondition DFT's relaxation, 4 runs (2 atoms): 1 to 13 s each on 4 vCPUs (AMD EPYC), summing to 28 s.", "VASP, vdW-DF2 relaxation in a fixed cell for the elastic constants, 4 runs (2 atoms, 6,776 k-points): from 69 s (1 step) to 11 min (3 steps) on 16 vCPUs, summing to 24 min.", "Together these used 6.4 vCPU-hours."]}}